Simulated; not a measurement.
{"formula": "SrCaZnIn", "space_group": "F-43m", "property": "surface energy and work function", "of": {"face": "(1 1 1)", "terminations": ["Sr, with In at 1.12 Å beneath it as cut", "Zn, with Ca at 1.12 Å beneath it as cut"]}, "method": {"name": "r²SCAN on a slab", "program": "dft", "known_error": "In our r²SCAN tests, work functions were 0.2 eV too low on average and up to 0.7 (37 faces of 16 crystals), and five elements' mean surface energies within 21% of measurement; compounds' are untested."}, "notes": ["The surface stress is rough: in our test on one face of a metal, it went from 0.8 to 1.9 N/m with the mesh and the thickness.", "The slab's two sides differ, so its energy and stress are their means, and any pair of numbers is in the order of the terminations.", "The slab is bare and stoichiometric. A learned potential (PET-OMat) chose its cut and starting positions, from which r²SCAN relaxed it, with its middle held. A reconstruction may have been missed, and no other thickness was tried."], "structure": {"cell": {"a": 7.751}, "sites": [["Sr", "4a", 0, 0, 0], ["Ca", "4b", 0.5, 0.5, 0.5], ["Zn", "4c", 0.25, 0.25, 0.25], ["In", "4d", 0.75, 0.75, 0.75]], "relaxed_in": "r²SCAN", "starting_structure": "a calculated one from the Alexandria database", "slab": {"atoms": 12, "thickness_A": 13.4, "surface_cell": {"a": 5.48, "b": 5.48, "gamma": 120.0}}}, "values": {"mean_surface_energy_J_per_m2": 0.61, "work_function_eV": [2.3, 3.25], "mean_tensile_surface_stress_averaged_over_directions_N_per_m": 1.0, "outer_atoms_move_out_from_slab_middle_A": [{"Sr": 0.12}, {"Zn": -0.49}]}, "ground_state": {"method": "r²SCAN", "program": "dft", "energy_above_hull_meV_per_atom": 57, "magnetic_order": "none"}, "notes_on_the_results": {"notes": ["The cut breaks 11.5 Sr–Ca (3.88 Å), 11.5 Sr–Zn (3.36 Å), 3.8 Ca–In (3.36 Å), 3.8 Ca–Zn (3.36 Å) and 3.8 Sr–In (3.36 Å) bonds per nm², for the two new faces together.", "Another cut of this face gives 0.65 J/m², as the mean of its two sides."]}, "run_times": {"this_property": ["The learned potential PET-OMat, first guess at the structure, which DFT may not use (4 atoms): 7 s on 4 vCPUs (Intel Xeon).", "The learned potential PET-OMat, screening and relaxations of candidate slabs, 3 runs (at most 112 atoms): from 29 s (1 face) to 3.0 min (9 faces) on 16 vCPUs (AMD EPYC), summing to 4.0 min.", "r²SCAN relaxation in a fixed cell, 6 runs (cell with vacuum): from 14 s (12 atoms, 49 k-points, 5 steps) to 10 min (32 atoms, 28 k-points, 20 steps) on 16 vCPUs (Intel Xeon), summing to 15 min.", "r²SCAN single point, 5 runs: from 22 s (16 atoms, 100 k-points, cell with vacuum) to 69 s (32 atoms, 50 k-points, cell with vacuum) on 16 vCPUs, summing to 3.9 min.", "r²SCAN single point, 6 runs: from 47 s (12 atoms, 100 k-points, cell with vacuum) to 2.0 min (4 atoms, 1,680 k-points) on 4 vCPUs (Intel Xeon), summing to 7.6 min.", "Together these used 6.6 vCPU-hours.", "These runs were for 6 cuts of its faces together."]}}